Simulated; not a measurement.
{"formula": "Li2SnSe3", "space_group": "Cc", "property": "orbital make-up of the electronic states", "method": {"name": "r²SCAN+rVV10, with Löwdin's projections of the states", "program": "our DFT code", "known_error": "In our tests on 61 crystals, our DFT code and VASP agreed within 0.05 eV on a centre and 1 point on a share nine times in ten, but another choice of orbitals often changes a share by 10 to 60% of itself, and typically moves a centre by 0.1 eV, or by 0.3 for an early metal's d and 0.7 for a metal's p."}, "notes": ["Our DFT code projects the states on free atoms' orbitals, made orthogonal by Löwdin's method, and our own script averages over energy, so counts and shares are approximate.", "A shell's centre is the mean energy of the middle 80% of its filled states, over all its element's atoms, and its marks are the means around their 10% and 90% points. Its count includes its share of the bonds, so a formally empty shell has one too.", "Energies are from the valence-band top, and states are counted down to −17 eV. A shell may have gaps between its marks, so its centre is a mean and needn't be a level. Weight in a distant band can pull a mark far out, and the centre too.", "The shares of the highest filled and the lowest empty state are means over any states that are degenerate with them. Those within 0.3 eV can differ, since a flatter band nearby can outweigh that state.", "The rest of the states lies in shells that aren't named, such as most elements' outer s, or in no orbital, as between the atoms. Most metals' empty p shells aren't projected on, so their neighbours' counts and shares take in part of that weight.", "These states are calculated without spin–orbit coupling, which would split Se 4p and Sn 5p.", "The remaining notes are on the crystal's structure and ground state.", "The gap in r²SCAN+rVV10 is typically 20 to 30% too narrow, by our tests."], "values": {"filled_shells": {"Sn 5s": {"electrons_per_atom": 1.2, "centre_eV": -7.61, "lower_mark_eV": -13.0, "upper_mark_eV": -5.9}, "Sn 5p": {"electrons_per_atom": 2.0, "centre_eV": null, "lower_mark_eV": null, "upper_mark_eV": -2.0}, "Se 4p": {"electrons_per_atom": 4.8, "centre_eV": -1.66, "lower_mark_eV": -4.0, "upper_mark_eV": -0.5}}, "shares_within_0.3_eV_of_the_valence_band_top_percent": {"Se 4p": 97, "Sn 5p": 1, "the rest": 2}, "shares_within_0.3_eV_of_the_conduction_band_bottom_percent": {"Se 4p": 45, "Sn 5s": 24, "Sn 5p": 12, "the rest": 19}, "shares_of_the_highest_filled_state_percent": {"Se 4p": 98, "Sn 5p": 1, "the rest": 1}, "shares_of_the_lowest_empty_state_percent": {"Se 4p": 39, "Sn 5s": 22, "Sn 5p": 9, "the rest": 30}}, "structure": {"cell": {"a": 12.522, "b": 7.21, "c": 7.826, "beta": 120.98}, "sites": [["Li", "4a", 0, 0.0658, 0], ["Li", "4a", 0.1739, 0.4123, 0.5264], ["Sn", "4a", 0.3172, 0.0852, -0.0068], ["Se", "4a", 0.1235, 0.0972, 0.3746], ["Se", "4a", 0.2921, 0.4174, 0.897], ["Se", "4a", 0.4575, 0.0797, 0.3828]], "relaxed_in": "r²SCAN+rVV10", "starting_structure": "a measured one from the Crystallography Open Database"}, "ground_state": {"method": "r²SCAN+rVV10", "program": "our DFT code", "energy_above_hull_meV_per_atom": 0, "magnetic_order": "none"}, "notes_on_the_results": {"notes": ["Part of Sn 5p lies far down, among the s bands, which pull its lower mark down to −12.1 eV, and can pull its centre too, which comes out at −4.62 eV, so neither is given as a value."]}, "run_times": {"this_property": ["Our DFT code, r²SCAN+rVV10 single point with density of states (12 atoms, 100 k-points, 1,089-point k-mesh for the density of states): 68 s on 16 vCPUs (AMD EPYC)."]}}